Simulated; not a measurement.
{"formula": "Ca3TaAs3O", "space_group": "Pnma", "property": "relaxed structure and formation energy", "method": {"name": "r²SCAN", "program": "dft", "known_error": "On compounds other than oxides and halides in our tests, it missed measured formation enthalpies by 0.06 eV per atom and volumes by 1.6% on average. Its competing phases and elements may have used any of our builds. Put on one zero, their energies agreed within 0.13 meV per atom in nine of ten, but about one magnetic run in fifty ended in another state."}, "notes": ["A learned potential took the relaxation's first steps, and DFT finished it. No distortion of lower symmetry was looked for, except any that an order of spins or orbitals brings, so the crystal may be unstable against one.", "The values with spin–orbit coupling rest on a further run, with no atom moved. All the others leave it out.", "The hull is built from a list of measured and predicted phases of these elements, in the same method. Most of those were relaxed by a learned potential and then loosely by DFT, which in a few left the potential's cell as it was.", "In our tests the cohesive energies of 22 transition metals missed by 0.4 eV per atom on average, and a compound carries its elements' errors in proportion.", "A label such as Ca1 counts that element's sites, in the structure's order.", "The formation energy is relative to fcc Ca, bcc Ta, black As (not its usual form) and O₂ molecules.", "Our list of phases has no other structure of this formula, so none was compared.", "The gap in r²SCAN is typically 20 to 30% too narrow, by our tests."], "values": {"formation_energy_eV_per_atom": -1.665, "energy_above_hull_meV_per_atom": 0, "cohesive_energy_eV_per_atom": 4.87, "band_gap_eV": 1.59, "gap_is_direct": false, "least_direct_gap_eV": 1.62, "density_g_per_cm3": 4.6, "volume_Å3_per_atom": 24.47, "magnetic_order": "none", "formation_energy_with_spin_orbit_eV_per_atom": -1.665, "band_gap_with_spin_orbit_eV": 1.57, "least_direct_gap_with_spin_orbit_eV": 1.6, "dimensions_of_bonding": 3, "is_polar": false, "nearest_neighbours_Å": {"Ta–O": 1.88, "Ca–O": 2.38, "Ta–As": 2.42}, "neighbours": {"Ca1": "1 O at 2.38 Å and 5 As at 2.90 to 3.10 Å [CaOAs₅ octahedron, angles 76 to 110°]", "Ca2": "1 O at 2.38 Å and 5 As at 2.99 to 3.27 Å [CaOAs₅ octahedron, angles 76 to 111°]", "Ta": "1 O at 1.88 Å and 3 As (1 at 2.42 and 2 at 2.45 Å) [TaOAs₃ tetrahedron, angles 104 to 123°]", "As1": "1 Ta at 2.42 Å and 5 Ca (1 at 2.90, 3 at 3.02 and 1 at 3.10 Å)", "As2": "1 Ta at 2.45 Å and 5 Ca at 2.99 to 3.27 Å", "O": "1 Ta at 1.88 Å and 3 Ca at 2.38 Å"}, "shortest_distances_of_other_pairs_Å": {"Ca–Ta": 3.39, "Ca–Ca": 3.8}, "lowest_mixture_of_other_formulas": [{"formula": "CaAs", "space_group": "P-62m", "share_of_atoms": 0.417, "formation_energy_eV_per_atom": -1.288, "structure_is_from": "the Materials Project"}, {"formula": "Ca4As2O", "space_group": "I4/mmm", "share_of_atoms": 0.219, "formation_energy_eV_per_atom": -1.953, "structure_is_from": "the Materials Project"}, {"formula": "TaAs", "space_group": "I4_1md", "share_of_atoms": 0.208, "formation_energy_eV_per_atom": -0.636, "structure_is_from": "the Materials Project"}, {"formula": "Ca4Ta2O9", "space_group": "P2_1/c", "share_of_atoms": 0.156, "formation_energy_eV_per_atom": -3.342, "structure_is_from": "the Materials Project"}], "energy_above_that_mixture_meV_per_atom": -46}, "structure": {"cell": {"a": 6.108, "b": 10.306, "c": 12.439}, "sites": [["Ca", "4c", 0.233, 0.25, 0.127], ["Ca", "8d", 0.249, 0.5421, 0.3747], ["Ta", "4c", 0.1548, 0.25, 0.5506], ["As", "4c", 0.2395, 0.25, 0.3602], ["As", "8d", 0.2378, 0.5415, 0.1282], ["O", "4c", 0.3467, 0.25, 0.9442]], "relaxed_in": "r²SCAN", "before_relaxation": {"source": "a guess, made by putting other elements into another crystal's structure, and relaxing or resizing it with learned potentials", "space_group": "Pnma", "cell": {"a": 6.109, "b": 10.314, "c": 12.44}, "sites": [["Ca", "4c", 0.2352, 0.25, 0.1261], ["Ca", "8d", 0.2458, 0.5418, 0.3752], ["Ta", "4c", 0.1591, 0.25, 0.5511], ["As", "4c", 0.2424, 0.25, 0.3603], ["As", "8d", 0.2339, 0.5416, 0.1291], ["O", "4c", 0.3513, 0.25, 0.9447]]}}, "notes_on_the_results": {"notes": ["Through its 5 As and 1 O, Ca1 shares edges with 10 Ca and 1 Ta, and corners with 2 Ca (Ca–As–Ca 174°) and 4 Ta. Through its 5 As and 1 O, Ca2 shares edges with 8 Ca and 2 Ta, and corners with 6 Ca (Ca–O/As–Ca 128 to 179°) and 2 Ta. Through its 3 As and 1 O, Ta shares edges with 5 Ca, and corners with 8 Ca.", "The relaxed crystal is itself among the listed phases, one built by analogy with a form of Eu₃TaAs₃O.", "No moments survive from a start with parallel spins.", "The band gap is indirect, from a point near k = (0, 0.24, 0) to a point near k = (0, 0.33, 0.22). At their nearest, the two edges' k-points lie 0.13 Å⁻¹ apart. The least direct gap lies at a point near k = (0, 0.32, 0.16). Here k is in the reciprocal axes of the conventional cell."]}, "run_times": {"relaxation_and_ground_state": ["The learned potential PET-MAD, first guess at the structure, which DFT may not use (32 atoms): 16 s on 4 vCPUs (Intel Xeon).", "r²SCAN single point, 2 runs (32 atoms): 22 s (8 k-points) and 46 s (12 k-points, spin-polarised) on 4 vCPUs (AMD EPYC).", "r²SCAN single point (32 atoms, 48 k-points): 22 s on 16 vCPUs (AMD EPYC).", "r²SCAN relaxation (32 atoms, 12 k-points, 6 steps): 18 s on 16 vCPUs (AMD EPYC).", "r²SCAN single point with band energies, 4 runs (32 atoms, 12 k-points): from 33 s (bands at 36 k-points) to 38 s (bands at 41 k-points) on 16 vCPUs (AMD EPYC), summing to 2.3 min.", "r²SCAN+SOC single point with band energies (32 atoms, 8 k-points, bands at 17 k-points): 51 s on 16 vCPUs (AMD EPYC).", "Together these used 67 vCPU-minutes."]}}